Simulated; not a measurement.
{"formula": "NbVFe2", "space_group": "P4/mmm", "property": "relaxed structure and formation energy", "method": {"name": "r²SCAN", "program": "dft", "known_error": "On magnetic metals in our tests, it missed measured formation enthalpies by 0.08 eV per atom and volumes by 2% on average. Its competing phases and elements may have used any of our builds. Put on one zero, their energies agreed within 0.13 meV per atom in nine of ten, but about one magnetic run in fifty ended in another state."}, "notes": ["A learned potential took the relaxation's first steps, and DFT finished it. No distortion of lower symmetry was looked for, except any that an order of spins or orbitals brings, so the crystal may be unstable against one.", "The hull is built from a list of measured and predicted phases of these elements, in the same method. Most of those were relaxed by a learned potential and then loosely by DFT, which in a few left the potential's cell as it was.", "In our tests the cohesive energies of 22 transition metals missed by 0.4 eV per atom on average, and a compound carries its elements' errors in proportion.", "The states at the Fermi level are averaged over about 0.1 eV.", "The formation energy is relative to bcc Nb, bcc V and ferromagnetic bcc Fe.", "Our list of phases has no other structure of this formula, so none was compared.", "r²SCAN puts the magnetic metals Cr, Fe and Co too low in energy beside many of their compounds, so one that has been made can seem unstable, most of all where that element is among its competing phases. In our tests, the formation energies of CoSb, Co₂P, Zr₂Co, HfCo₂, FeGe, FeSi and Cr₃Si lay about 0.1 to 0.2 eV per atom above measured ones, but those of Pt's alloys with Cr or Fe (CrPt₃, FePt, FePt₃ and Fe₃Pt) lay about as far below.", "r²SCAN can give a metal moments that are too large, or that the real one lacks, and can choose the wrong order."], "structure": {"cell": {"a": 2.959, "c": 6.239}, "sites": [["Nb", "1a", 0, 0, 0], ["V", "1b", 0, 0, 0.5], ["Fe", "2h", 0.5, 0.5, 0.2742]], "relaxed_in": "r²SCAN", "before_relaxation": {"source": "a calculated one from the Alexandria database", "space_group": "P4/mmm", "cell": {"a": 2.835, "c": 6.465}, "sites": [["Nb", "1a", 0, 0, 0], ["V", "1b", 0, 0, 0.5], ["Fe", "2h", 0.5, 0.5, 0.2885]]}}, "values": {"formation_energy_eV_per_atom": 0.009, "energy_above_hull_meV_per_atom": 103, "cohesive_energy_eV_per_atom": 5.1, "band_gap_eV": 0.0, "states_at_fermi_level_per_eV_per_atom": 0.74, "unenhanced_sommerfeld_coefficient_mJ_per_K2_per_mol_of_atoms": 1.75, "density_g_per_cm3": 7.77, "volume_Å3_per_atom": 13.66, "magnetic_order": "ferrimagnetic", "kind_of_order_is_decided_in_this_method": true, "net_moment_μB_per_formula_unit": 2.38, "dimensions_of_bonding": 3, "is_polar": false, "nearest_neighbours_Å": {"V–Fe": 2.52, "Nb–Fe": 2.7}, "neighbours": {"Nb": "8 Fe at 2.70 Å, 4 Nb at 2.96 Å and 2 V at 3.12 Å", "V": "8 Fe at 2.52 Å, 4 V at 2.96 Å and 2 Nb at 3.12 Å", "Fe": "4 V at 2.52 Å, 4 Nb at 2.70 Å and 5 Fe (1 at 2.82 and 4 at 2.96 Å)"}, "lowest_mixture_of_other_formulas": [{"formula": "VFe2", "space_group": "I4/mmm", "share_of_atoms": 0.75, "formation_energy_eV_per_atom": -0.127, "structure_is_by_analogy": true}, {"formula": "Nb", "share_of_atoms": 0.25}], "energy_above_that_mixture_meV_per_atom": 103}, "run_times": {"relaxation_and_ground_state": ["The learned potential PET-OMat, first guess at the structure, which DFT may not use (4 atoms): 8 s on 4 vCPUs (AMD EPYC).", "r²SCAN single point, 3 runs (4 atoms, spin-polarised): from 18 s (192 k-points) to 30 s (800 k-points, light settings) on 4 vCPUs (Intel Xeon), summing to 76 s.", "r²SCAN relaxation, 2 runs (4 atoms, 7 steps): 10 s (648 k-points) and 21 s (726 k-points, spin-polarised) on 4 vCPUs (Intel Xeon).", "r²SCAN relaxation, 2 runs (spin-polarised): 16 s (8 atoms, 400 k-points, 7 steps) and 41 s (4 atoms, 3,872 k-points, 5 steps) on 16 vCPUs.", "r²SCAN single point, 19 runs: from 7 s (4 atoms, 784 k-points, light settings) to 63 s (8 atoms, 864 k-points, spin-polarised) on 4 vCPUs (Intel Xeon), summing to 7.6 min.", "r²SCAN single point, 2 runs (8 atoms, 400 k-points, spin-polarised, light settings): 6 s each on 16 vCPUs (AMD EPYC).", "r²SCAN single point with band energies (4 atoms, 3,872 k-points, bands at 337 k-points, spin-polarised): 34 s on 16 vCPUs (Intel Xeon).", "Together these used 66 vCPU-minutes."]}}